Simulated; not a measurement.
{"formula": "BaScSi", "space_group": "P4/nmm", "property": "orbital make-up of the electronic states", "method": {"name": "r²SCAN, with Löwdin's projections of the states", "program": "our DFT code", "known_error": "In our tests on 61 crystals, our DFT code and VASP agreed within 0.05 eV on a centre and 1 point on a share nine times in ten, but another choice of orbitals often changes a share by 10 to 60% of itself, and typically moves a centre by 0.1 eV, or by 0.3 for an early metal's d and 0.7 for a metal's p."}, "notes": ["Our DFT code projects the states on free atoms' orbitals, made orthogonal by Löwdin's method, and our own script averages over energy, so counts and shares are approximate.", "A shell's centre is the mean energy of the middle 80% of its filled states, over all its element's atoms, and its marks are the means around their 10% and 90% points. Its count includes its share of the bonds, so a formally empty shell has one too.", "Energies are from the Fermi level, and states are counted down to −17 eV. A shell may have gaps between its marks, so its centre is a mean and needn't be a level. Weight in a distant band can pull a mark far out, and the centre too.", "Densities of states are of both spins, and are converged to about 5%, except beside narrow peaks and in dips. Those at the Fermi level are averaged over about 0.1 eV, so beside a steep edge they take in its tail.", "The rest of the states lies in shells that aren't named, such as most elements' outer s, or in no orbital, as between the atoms. Most metals' empty p shells aren't projected on, so their neighbours' counts and shares take in part of that weight.", "The empty d shell of Ba is projected on for the shares, and not for the counts.", "The d shells of Ba and Sc are wide enough to take in part of the neighbours' states, so their weight in the filled states and at the Fermi level can be too high.", "These states are calculated without spin–orbit coupling, which would split Ba 5p.", "The remaining notes are on the crystal's structure and ground state.", "r²SCAN can give a metal moments that are too large, or that the real one lacks, and can choose the wrong order."], "values": {"filled_shells": {"Ba 5p": {"electrons_per_atom": 6.0, "centre_eV": -14.4, "lower_mark_eV": -14.7, "upper_mark_eV": -14.2}, "Sc 3d": {"electrons_per_atom": 1.9, "centre_eV": -1.74, "lower_mark_eV": -5.2, "upper_mark_eV": -0.3}, "Si 3p": {"electrons_per_atom": 3.8, "centre_eV": -2.1, "lower_mark_eV": -3.2, "upper_mark_eV": -1.5}}, "states_at_the_fermi_level_per_eV_per_atom": 0.44, "mean_states_per_eV_per_atom_in_ranges_from_the_fermi_level": {"−1.5 to 0 eV": 0.31, "−0.3 to 0 eV": 0.45, "0 to 0.3 eV": 0.75, "0 to 1.5 eV": 1.22}, "shares_at_the_fermi_level_percent": {"Sc 3d": 44, "Ba 5d": 41, "Si 3p": 4, "the rest": 11}, "states_at_the_fermi_level_per_eV_per_atom_of_its_element": {"Ba 5d": 0.53, "Sc 3d": 0.57, "Si 3p": 0.058}}, "structure": {"origin_choice": 2, "cell": {"a": 4.817, "c": 7.583}, "sites": [["Ba", "2c", 0.25, 0.25, 0.3567], ["Sc", "2a", 0.75, 0.25, 0], ["Si", "2c", 0.25, 0.25, 0.8181]], "relaxed_in": "r²SCAN", "starting_structure": "a calculated one from the Alexandria database"}, "ground_state": {"method": "r²SCAN", "program": "our DFT code", "energy_above_hull_meV_per_atom": 46, "magnetic_order": "ferromagnetic"}, "notes_on_the_results": {"notes": ["Within 1.5 eV of the Fermi level the density of states, per eV and atom and averaged over about 0.1 eV, is highest (1.65) at +0.90 eV. Within 1.5 eV of the Fermi level it is lowest (0.010) at −1.15 eV."]}, "run_times": {"this_property": ["Our DFT code, r²SCAN single point with density of states, 2 runs (6 atoms, 320 k-points, 1,764-point k-mesh for the density of states, spin-polarised): 24 to 26 s each on 16 vCPUs.", "Of these, the runs added for the analysis of the shells (methods run: r²SCAN) used 6.9 vCPU-minutes.", "Of these, the runs added for the analysis of the Fermi level (methods run: r²SCAN) used 6.4 vCPU-minutes.", "A calculation may also rest on runs that weren't added for it."]}}